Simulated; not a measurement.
{"material": "HfSe₂ on ZrSe₂, antiparallel", "series": ["One layer on ZrSe₂, antiparallel, on a common lattice: the upper layer changes", "HfSe₂ on one layer, antiparallel, on a common lattice: the lower layer changes"], "method": "Plane-wave PAW DFT in VASP, with static nuclei and a dipole correction, for a free-standing stack. It's relaxed in r²SCAN+rVV10 at 380 eV and 12×12 k-points, and again in each of rev-vdW-DF2, optB86b-vdW and LDA, on that method's own lattice. The layers are strained to one lattice, at which their tensions cancel, so there is no moiré. HSE06-D3(BJ) gives single points on the r²SCAN+rVV10 structures, at 350 eV and 9×9 k-points. Levels are generalised Kohn–Sham ones, on the mesh and the lines of symmetry, or for HSE06 on its mesh and at the main method's edges and valleys. Spin–orbit coupling is left out unless it's named, and starts with spin were tried in r²SCAN+rVV10. Each layer's type of structure is assumed, and it may never have been made in that form. The whole upper layer is shifted along the cell's long diagonal, and at each shift only its mean place in the plane is held. Each stacking keeps its symmetry, which in the hollows is threefold. Barriers and stresses are read from a Fourier series through those energies and slopes. Real bilayers switch by moving their walls, so the barrier gives no coercive field. The FFT grids are set by hand, so that compared runs share them, and VASP warns wherever one is under its accurate size.", "definitions": "In the eclipsed stacking the facing anions lie over each other, and the hollow ones are a third and two thirds of the cell's long diagonal from it. A stacking's letters are its planes' sites from the bottom, with capitals for the anions and a space between layers. Two layers are parallel if the sites run the same way from the first plane of each to its second. The binding energy is against the layers alone on the same lattice, per area of one interface, and a spacing is between the facing planes of atoms. The potential's step is the electrostatic potential in the vacuum above less that below, and so is positive where the dipole points up. An electron's vacuum level is that much higher below than above. The polarisation is the dipole per area, which is ε₀ times the step. The moved electrons are those that cross the middle of a gap as the layers are put together.", "known_errors": ["Against measurements, r²SCAN+rVV10's mean absolute error, as a share of their mean, is 16% for the steps of BN's and four dichalcogenides' parallel stacks of 2 to 6 layers (chiefly Wang et al., arXiv:2108.07659, and Cao et al., arXiv:2407.20303; 14 values, mostly too low; 18% in changes between like cases, with 13 of 16 the right way; mark met); 2.8% for a BN bilayer's steps up to 1.7 GPa (arXiv:2609.30491; 5 values, mostly too high; 13% in changes between like cases, with 10 of 10 the right way; mark met); 6% for the splittings at K between the layers of WSe₂ (2 values; 36% in changes between like cases, with 1 of 1 the right way; mark met); 7% for bilayers' shear modes (10 values, mostly too low; 29% in changes between like cases, with 4 of 4 the right way; mark met); 6% for their breathing modes (7 values, mostly too low; 48% in changes between like cases, with 5 of 5 the right way; mark met); 51% for a shear wall's width in WS₂ (Weston et al., arXiv:1911.12664, who don't define it; 1 value, too high; mark missed); 0.3% for hexagonal layers' lattice constants, against their bulk crystals' (11 values, mostly too high; 2.2% in changes between like cases, with 53 of 53 the right way; mark met); 1.6% for the distances between layers' middles, against their bulk crystals' (13 values, mostly too high; 3.4% in changes between like cases, with 67 of 67 the right way; mark met). The marks are our own, and were set beforehand.", "Barriers and binding energies weren't checked against measurements. In an early sample of these bilayers, the bridge's energy differs from the RPA's by 6% (40 cases, and 30% at worst) in r²SCAN+rVV10, and by 77% (40 cases, mostly above, and 124% at worst) in HSE06-D3(BJ). Neither the RPA nor HSE06-D3(BJ) has its own spacings, on which that energy depends steeply.", "The LDA has no long-range dispersion. Its binding energies in an early sample of bilayers differ from r²SCAN+rVV10's by 34% (144 cases, mostly below, and 50% at worst).", "In an early sample, Quantum ESPRESSO differs from VASP by 7% (47 cases, mostly below, and at worst −9.9 against +1.9 mV) in the step, and 11% (56 cases, mostly below, and 18% at worst) in the bridge's energy. Each such percentage is the sum of the differences' sizes over the sum of the values'. A later case can differ by more than the sample's worst.", "A Janus layer's own step differs between the codes through Quantum ESPRESSO's potentials, which were made for PBE. In one MoSSe layer its step is 11% under VASP's with PseudoDojo's and 5% over with SG15's, while harder potentials move VASP's by under 2%.", "Band edges and gaps weren't checked against measurements. These methods' gaps, HSE06's included, are usually under a free layer's quasiparticle gap."], "doubts": ["Some of these results are doubtful; see the notes after them."], "layers_from_the_bottom": [{"layer": "ZrSe₂", "structure": "octahedral (T)", "r²SCAN+rVV10": {"own_lattice_constant_A": 3.791, "strain_percent": -0.59, "size_of_its_own_step_V": 0.0}}, {"layer": "HfSe₂", "structure": "octahedral (T)", "r²SCAN+rVV10": {"own_lattice_constant_A": 3.748, "strain_percent": 0.55, "size_of_its_own_step_V": 0.0}}], "symmetry": "The two hollow stackings aren't related by symmetry, so they can differ in energy, and their dipoles needn't be opposite.", "lattice_constant_A": {"r²SCAN+rVV10": 3.769, "rev-vdW-DF2": 3.751, "optB86b-vdW": 3.745, "LDA": 3.691}, "binding_energy_in_the_lower_hollow_meV_per_A2": {"r²SCAN+rVV10": 16.61, "LDA": 12.22}, "stackings": {"first hollow": {"sites": "AbC AcB", "spacing_A": {"r²SCAN+rVV10": 3.178, "rev-vdW-DF2": 3.081, "optB86b-vdW": 3.087, "LDA": 2.942}, "potential's_step_mV": {"r²SCAN+rVV10": 88.5, "rev-vdW-DF2": 120.8, "optB86b-vdW": 119.3, "LDA": 158.7, "HSE06-D3(BJ)": 74.3}, "upward_force_left_on_the_upper_layer_eV_per_A_per_cell": {"HSE06-D3(BJ)": -0.131}, "electrons_moved_up_1e12_per_cm2": {"r²SCAN+rVV10": [-2.12]}, "shear_mode_of_rigid_layers_per_cm": {"r²SCAN+rVV10": 12.7, "optB86b-vdW": 13.0, "LDA": 13.1}, "breathing_mode_of_rigid_layers_per_cm": {"r²SCAN+rVV10": 28.6, "rev-vdW-DF2": 29.9, "optB86b-vdW": 29.7, "LDA": 32.1}, "gap_eV": {"r²SCAN+rVV10": 0.755, "LDA": 0.175, "HSE06": 1.105}, "valence_and_conduction_edges_against_the_vacuum_above_eV": {"r²SCAN+rVV10": [-5.855, -5.1], "LDA": [-5.466, -5.292], "HSE06": [-6.055, -4.95]}, "their_places": {"r²SCAN+rVV10": ["Γ, with 88% and 12% on the layers from the bottom", "M, with 100% and 0% on the layers from the bottom"], "rev-vdW-DF2 with spin–orbit coupling": ["Γ, with 81% and 19% on the layers from the bottom", "M, with 99% and 1% on the layers from the bottom"], "HSE06": ["Γ, with 86% and 14% on the layers from the bottom", "M, with 100% and 0% on the layers from the bottom"]}}, "second hollow": {"sites": "AbC BaC", "energy_over_the_first_hollow_meV_per_cell": {"r²SCAN+rVV10": 2.21, "LDA": 4.14, "HSE06-D3(BJ)": 3.45}, "spacing_A": {"r²SCAN+rVV10": 3.188, "rev-vdW-DF2": 3.096, "optB86b-vdW": 3.102, "LDA": 2.961}, "potential's_step_mV": {"r²SCAN+rVV10": -37.1, "rev-vdW-DF2": -50.3, "optB86b-vdW": -49.4, "LDA": -74.5, "HSE06-D3(BJ)": -34.0}, "upward_force_left_on_the_upper_layer_eV_per_A_per_cell": {"HSE06-D3(BJ)": -0.128}, "electrons_moved_up_1e12_per_cm2": {"r²SCAN+rVV10": [0.8]}, "shear_mode_of_rigid_layers_per_cm": {"r²SCAN+rVV10": 12.2, "optB86b-vdW": 12.3, "LDA": 12.1}, "breathing_mode_of_rigid_layers_per_cm": {"r²SCAN+rVV10": 28.5, "rev-vdW-DF2": 29.7, "optB86b-vdW": 29.4, "LDA": 31.7}, "gap_eV": {"r²SCAN+rVV10": 0.717, "LDA": 0.086, "HSE06": 1.072}, "valence_and_conduction_edges_against_the_vacuum_above_eV": {"r²SCAN+rVV10": [-5.939, -5.222], "LDA": [-5.602, -5.517], "HSE06": [-6.128, -5.056]}, "their_places": {"r²SCAN+rVV10": ["Γ, with 44% and 56% on the layers from the bottom", "M, with 99% and 1% on the layers from the bottom"], "rev-vdW-DF2 with spin–orbit coupling": ["Γ, with 22% and 78% on the layers from the bottom", "M, with 98% and 2% on the layers from the bottom"], "HSE06": ["Γ, with 50% and 50% on the layers from the bottom", "M, with 98% and 2% on the layers from the bottom"]}}, "bridge": {"sites": "midway between the hollows", "energy_over_the_first_hollow_meV_per_cell": {"r²SCAN+rVV10": 14.12, "LDA": 14.22, "HSE06-D3(BJ)": 22.98}, "spacing_A": {"r²SCAN+rVV10": 3.268, "LDA": 3.035}, "potential's_step_mV": {"r²SCAN+rVV10": 28.5, "LDA": 47.6, "HSE06-D3(BJ)": 22.7}, "upward_force_left_on_the_upper_layer_eV_per_A_per_cell": {"HSE06-D3(BJ)": -0.125}}, "eclipsed": {"sites": "AbC CbA", "energy_over_the_first_hollow_meV_per_cell": {"r²SCAN+rVV10": 69.64, "LDA": 60.81, "HSE06-D3(BJ)": 116.3}, "spacing_A": {"r²SCAN+rVV10": 3.709, "rev-vdW-DF2": 3.595, "optB86b-vdW": 3.597, "LDA": 3.464}, "potential's_step_mV": {"r²SCAN+rVV10": 37.4, "rev-vdW-DF2": 52.2, "optB86b-vdW": 51.2, "LDA": 62.6, "HSE06-D3(BJ)": 30.8}, "upward_force_left_on_the_upper_layer_eV_per_A_per_cell": {"HSE06-D3(BJ)": -0.109}}}, "sliding_between_the_hollows": {"change_in_the_step_from_the_first_to_the_second_mV": {"r²SCAN+rVV10": -125.6, "rev-vdW-DF2": -171.1, "optB86b-vdW": -168.6, "LDA": -233.2, "HSE06-D3(BJ)": -108.3}, "half_the_change_in_polarisation_pC_per_m": {"r²SCAN+rVV10": 0.556, "rev-vdW-DF2": 0.758, "optB86b-vdW": 0.747, "LDA": 1.032, "HSE06-D3(BJ)": 0.479}, "methods_agree_on_that_change's_sign": "yes", "methods_agree_on_the_lower_hollow": "yes", "barrier_from_the_lower_hollow_meV_per_cell": {"r²SCAN+rVV10": 14.14, "LDA": 14.29}, "barrier_from_the_lower_hollow_meV_per_A2": {"r²SCAN+rVV10": 1.149, "LDA": 1.211}, "barrier_from_the_higher_hollow_meV_per_cell": {"r²SCAN+rVV10": 11.93, "LDA": 10.15}, "largest_shear_stress_out_of_the_lower_hollow_MPa": {"r²SCAN+rVV10": 259.0, "LDA": 274.0}}, "r²SCAN+rVV10_along_the_long_diagonal": {"shift_from_the_eclipsed_stacking_A": [0.0, 1.088, 2.176, 2.72, 3.264, 3.808, 4.352, 5.44], "energy_meV_per_cell": [69.64, 42.24, 0.0, 7.74, 14.12, 9.17, 2.21, 42.6], "spacing_A": [3.709, 3.479, 3.178, 3.224, 3.268, 3.231, 3.188, 3.481], "potential's_step_mV": [37.4, 48.1, 88.5, 70.9, 28.5, -14.9, -37.1, 20.2]}, "r²SCAN+rVV10_structure_in_the_first_hollow": {"cell_A": [[3.2641, -1.8845, 0.0], [3.2641, 1.8845, 0.0], [0.0, 0.0, 24.0]], "fractional_positions": {"Se": "0.0000 0.0000 0.3034; 0.6667 0.6667 0.4350; 0.0000 0.0000 0.5674; 0.3333 0.3333 0.6966", "Zr": "0.3333 0.3333 0.3692", "Hf": "0.6667 0.6667 0.6320"}}, "notes_on_the_results": {"doubts": ["In rev-vdW-DF2 with spin–orbit coupling and LDA the gap in the second hollow is under 0.15 eV, or closed (bands that overlap can show as a negative gap, or as a small positive one). So small a gap is rough, since the k-mesh and the smearing can move it by a few hundredths of an eV or more."]}, "run_times": ["r²SCAN+rVV10 relaxation in VASP, 15 runs (3 to 6 atoms): 75 to 394 s each on 8 vCPUs (AMD EPYC, Intel Xeon).", "r²SCAN+rVV10 relaxation in VASP, 6 runs (6 atoms): 435 to 611 s each on 16 vCPUs (AMD EPYC).", "r²SCAN+rVV10 single point and bands in VASP, 2 runs (6 atoms): 176 to 188 s each on 16 vCPUs (AMD EPYC).", "r²SCAN+rVV10 single points in VASP, 2 runs (6 atoms): 467 to 498 s each on 8 vCPUs (AMD EPYC).", "rev-vdW-DF2 relaxation in VASP, 18 runs (3 to 6 atoms): 24 to 669 s each on 8 vCPUs (AMD EPYC, Intel Xeon).", "rev-vdW-DF2 single point and bands in VASP, 2 runs (6 atoms): 132 to 152 s each on 8 vCPUs (AMD EPYC).", "rev-vdW-DF2 single point and bands with spin–orbit coupling in VASP, 2 runs (6 atoms): 307 to 481 s each on 16 vCPUs (AMD EPYC).", "rev-vdW-DF2 single points in VASP, 2 runs (6 atoms): 336 to 342 s each on 8 vCPUs (AMD EPYC, Intel Xeon).", "optB86b-vdW relaxation in VASP, 18 runs (3 to 6 atoms): 25 to 365 s each on 8 vCPUs (AMD EPYC, Intel Xeon).", "optB86b-vdW single point and bands in VASP, 2 runs (6 atoms): 98 to 148 s each on 8 vCPUs (AMD EPYC).", "optB86b-vdW single points in VASP, 2 runs (6 atoms): 301 to 311 s each on 8 vCPUs (AMD EPYC).", "LDA relaxation in VASP, 18 runs (3 to 6 atoms): 17 to 1,006 s each on 8 vCPUs (AMD EPYC, Intel Xeon).", "LDA single point and bands in VASP, 2 runs (6 atoms): 176 to 212 s each on 8 vCPUs (AMD EPYC).", "LDA single points in VASP, 2 runs (6 atoms): 220 to 346 s each on 8 vCPUs (AMD EPYC, Intel Xeon).", "HSE06-D3(BJ) single point in VASP, 4 runs (6 atoms): 863 to 1,556 s each on 32 vCPUs (AMD EPYC, Intel Xeon).", "r²SCAN+rVV10 single points with spin in VASP, 2 runs (6 atoms): 465 to 633 s each on 8 vCPUs (AMD EPYC, Intel Xeon).", "r²SCAN+rVV10 single points of the layers, together and alone, in VASP, 2 runs (6 atoms): 245 to 304 s each on 8 vCPUs (AMD EPYC)."]}